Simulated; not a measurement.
{"formula": "Ti6Ni5Pt", "space_group": "P-1", "property": "magnetic ground state among collinear orders", "method": {"name": "r²SCAN", "program": "dft", "known_error": "On metals with no moment on V to Ni or in an f shell in our tests, it told rightly whether a magnet has a net moment or is an antiferromagnet in 4 of 7, gave moments to 7 of 18 that have no magnetic order, and made weak magnets' moments several times too large. Its competing phases and elements may have used any of our builds. Put on one zero, their energies agreed within 0.13 meV per atom in nine of ten, but about one magnetic run in fifty ended in another state."}, "notes": ["The moments are spins alone, and a site's is that within a sphere whose radius is about 0.4 of its atom's shortest bond.", "A label such as Ti2 counts that element's sites, in the structure's order.", "The values with spin–orbit coupling rest on a further run, with no atom moved and the spins started along c. All the others leave it out.", "r²SCAN can give a metal moments that are too large, or that the real one lacks, and can choose the wrong order."], "caution": "Some of these results are doubtful; see the notes after them.", "values": {"magnetic_order": "antiferromagnetic", "kind_of_order_is_decided_in_this_method": false, "net_moment_μB_per_formula_unit": 0.0, "site_moments_μB": {"Ti2": [0.69, -0.69], "Ti3": [0.07, -0.07], "Ni1": [0.08, -0.08], "Ni2": [0.03, -0.03]}, "with_spin_orbit": {"sizes_of_spin_moments_μB": {"Ti": {"from": 0.01, "to": 0.69}}}, "without_it_on_the_same_k_points": {"sizes_of_spin_moments_μB": {"Ti": {"from": 0.01, "to": 0.69}}}, "list_of_orders": [{"order": "the ground state's order (spins opposed in none of the Ti2–Ti2 pairs at 2.62 Å, none at 2.72 Å, all at 5.51 Å and none at 5.55 Å)", "energy_meV_per_magnetic_atom": -0.8}, {"order": "parallel spins", "energy_meV_per_magnetic_atom": 0}, {"order": "spins opposed in none of the Ti2–Ti2 pairs at 2.62 Å, none at 2.72 Å, none at 5.51 Å and all at 5.55 Å", "energy_meV_per_magnetic_atom": 0.5}, {"order": "spins opposed in none of the Ti2–Ti2 pairs at 2.62 Å, none at 2.72 Å, all at 5.51 Å and all at 5.55 Å", "energy_meV_per_magnetic_atom": 0.7}, {"order": "spins opposed in all of the Ti2–Ti2 pairs at 2.62 Å, none at 2.72 Å, all at 5.51 Å and none at 5.55 Å (0.4 μB on Ti)", "energy_meV_per_magnetic_atom": 74}]}, "structure": {"cell": {"a": 4.248, "b": 6.333, "c": 7.16, "alpha": 115.65, "beta": 105.41, "gamma": 91.26}, "sites": [["Ti", "2i", 0.1419, 0.4061, 0.3353], ["Ti", "2i", 0.1823, 0.9305, 0.3683], ["Ti", "2i", 0.4714, 0.2184, 0.9569], ["Ni", "1a", 0, 0, 0], ["Ni", "2i", 0.3798, 0.3889, 0.6898], ["Ni", "2i", 0.3966, 0.8003, 0.6868], ["Pt", "1c", 0, 0.5, 0]], "relaxed_in": "r²SCAN", "starting_structure": "a calculated one from the Alexandria database"}, "ground_state": {"method": "r²SCAN", "program": "dft", "energy_above_hull_meV_per_atom": 42}, "notes_on_the_results": {"notes": ["By their coarse meshes of k-points, the list's energies can be several meV off.", "The magnetic order is undecided, since the lowest states are too close to rank with confidence. One of them has a net moment of 2.2 μB per formula unit, and the values are for another. Spins are parallel out to 4.25 Å, and opposed in all of the Ti2–Ti2 pairs at 5.51 Å and in none at 5.54 Å. The spins form (0 1 −2) layers 1.3 to 2.1 Å apart, two up and two down.", "This is the lowest state found from 18 collinear starts. The list's distances and energies, per magnetic atom, are from rougher runs with fewer k-points, on the structure relaxed from parallel spins. With the two compared states relaxed and with the full k-points, this state lies 1.5 meV per magnetic atom below parallel spins. The list leaves out further states, from +19.5 up. The atoms that count as magnetic here are 1/3 of the Ti."]}}